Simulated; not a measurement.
{"formula": "NH6AsO4", "space_group": "I-42d", "property": "the electronic and static permittivities, Born charges and optical vibrations at Γ", "method": {"name": "the dielectric response, starting from the crystal as relaxed in PBE+D3", "program": "our DFT code", "run_in": "PBE+D3", "as_run": ["Our DFT code calculated the response to a field and the vibrations at Γ by perturbation theory in PBE+D3, for the relaxed crystal."], "by_quantity": ["birefringence: PBE+D3, of the electrons alone, at long wavelengths; in size", "refractive index: PBE+D3, of the electrons alone, at long wavelengths"], "in_general": "Perturbation theory gives the electronic permittivity and, except in most magnets, the Born charges. Where it can't take the ground state's functional, another stands in. Harmonic vibrations give the ions' part. Against measurements, r²SCAN's electronic permittivity was typically 5% off (HSE06's 2%), at worst 31% high or 66% low, and the top frequency 3%. Across 120 crystals, r²SCAN's static permittivity was typically 4% off below 20, and 21% above. Our DFT code gives the electrons' response and force constants. A repeat uses VASP. Our own scripts take slopes where runs give only forces or Berry phases, impose symmetry and sum rules, find the modes, and apply Gonze and Lee's formulas.", "caveats": ["In the real crystal, the H of each of the shortest hydrogen bonds lies in one of two places at random. Here it lies midway between them."]}, "notes": ["Our DFT code calculated the response to a field and the vibrations at Γ by perturbation theory in PBE+D3, for the relaxed crystal."], "caution": "Some of these results are doubtful; see the notes after them.", "structure": {"cell": {"a": 7.58, "c": 7.892}, "sites": [["N", "4a", 0, 0, 0], ["H", "8d", 0.3423, 0.25, 0.125], ["H", "16e", 0.0195, 0.6118, 0.324], ["As", "4b", 0, 0, 0.5], ["O", "16e", 0.0903, 0.664, 0.8714]], "relaxed_in": "PBE+D3", "starting_structure": "a calculated one from the Materials Project"}, "values": {"electronic_permittivity": 2.59, "static_permittivity": null, "refractive_index": 1.608, "birefringence": 0.102, "lowest_optical_vibration_at_Γ_in_cm⁻¹": -639, "highest_vibration_at_Γ_without_the_longitudinal_shift_in_cm⁻¹": 3170, "highest_vibration_at_Γ_with_the_longitudinal_shift_in_cm⁻¹": 3223}, "notes_on_the_results": {"notes": ["Electronic permittivity ε∞, with the ions held: 2.69 in the plane of a and b and 2.37 along c, with a mean of 2.59. Well below the gap and above the vibrations, the mean gives a refractive index of 1.608, and the birefringence is 0.102, with the lower index for a field along c.", "Born charges in e, as means over directions: N −0.77, H1 +1.07 (principal values +0.16, +0.16 and +2.88), H2 +0.54 (principal values +0.20, +0.27 and +1.14), As +3.08, O −1.65 (principal values −2.57, −1.53 and −0.84).", "The static permittivity is too unsure to count as a result. A vibration at Γ is imaginary, at 639i cm⁻¹, so in PBE+D3 the crystal would distort, unless zero-point motion or heat holds it. The ions' response holds only at a minimum. Moving the atoms along the vibration at 639i cm⁻¹ would lower the space group to Fdd2. From the electrons and the real vibrations alone, the static permittivity would be 9.46 in the plane of a and b and 4.75 along c, with a mean of 7.89.", "Optical vibrations at Γ, without the longitudinal shift, run from 639i to 3170 cm⁻¹, and number 69. Other imaginary ones lie at 635i cm⁻¹. The lowest one's kinetic energy is 70% H, 15% O and 14% As, and the highest one's 91% H. With the field that a long polar wave brings, the highest frequency in any direction is 3223 cm⁻¹.", "By site, the lowest vibration's kinetic energy is 69% H1, 15% O and 14% As."], "on_the_method": {"caveats": ["The static permittivity is too unsure to count as a result. A vibration at Γ is imaginary, at 639i cm⁻¹, so in PBE+D3 the crystal would distort, unless zero-point motion or heat holds it.", "Other imaginary ones lie at 635i cm⁻¹."]}}, "run_times": {"this_calculation": ["Our DFT code, PBE+D3 DFPT Γ-point phonons, permittivity and Born charges with their ground state (24 atoms, 45 k-points, 144-point k-mesh for the field's response in a reduced basis): 53 s on 16 vCPUs (AMD EPYC)."]}}